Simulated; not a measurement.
{"formula": "SrHo2S4", "space_group": "Pnma", "property": "refractive index and optical absorption", "method": {"name": "r²SCAN by independent particles, moved to HSE06's gap, without excitons, local fields, phonons or spin–orbit coupling", "program": "our DFT code"}, "notes": ["The 4f electrons of Ho are held in the core, so every transition from or to them is missing, and the real crystal can absorb light below these onsets.", "The onsets share the error of HSE06's gap. In our tests on six semiconductors with 4f electrons in the core, HSE06's gap was narrower than the measured one, mostly an edge of absorption, by 0.35 eV on average and by up to 0.6.", "The remaining notes are on the crystal's structure and ground state.", "Ho is calculated as trivalent, with its 4f electrons held in the core, so their moment and levels are left out. Its PAW file is pslibrary's, regenerated with an added f projector that was set by agreement with VASP.", "The gap in r²SCAN is usually too narrow, but the 4f levels that are left out, above all Pr's and Tb's, can really lie inside a wide gap, and make the real one narrower still."], "values": {"refractive_index_at_long_wavelengths": 2.33, "electronic_permittivity": 5.45, "refractive_index_at_589_nm": 2.45, "refractive_index_at_589_nm_by_polarisation": {"along a": 2.41, "along b": 2.48, "along c": 2.46}, "birefringence_at_long_wavelengths": 0.052, "birefringence_at_589_nm": 0.064, "abbe_number": null, "onset_of_direct_absorption_at_1_per_μm_eV": 3.48, "onset_above_band_gap_eV": 0.78, "onset_of_direct_absorption_at_10_per_μm_eV": 4.06, "direct_absorption_at_589_nm_per_μm": 0, "efficiency_of_an_ideal_solar_cell_0.5_μm_thick_by_direct_absorption_percent": 1.8}, "structure": {"cell": {"a": 11.998, "b": 3.967, "c": 14.274}, "sites": [["Sr", "4c", 0.2417, 0.25, 0.1624], ["Ho", "4c", 0.066, 0.25, 0.3896], ["Ho", "4c", 0.0817, 0.25, 0.8996], ["S", "4c", 0.0864, 0.25, 0.5777], ["S", "4c", 0.2936, 0.25, 0.8275], ["S", "4c", 0.3715, 0.25, 0.5275], ["S", "4c", 0.4757, 0.25, 0.2841]], "relaxed_in": "r²SCAN", "starting_structure": "a calculated one from the Materials Project"}, "ground_state": {"method": "r²SCAN", "program": "our DFT code", "energy_above_hull_meV_per_atom": 0, "magnetic_order_without_4f_moments": "none"}, "notes_on_the_results": {"notes": ["Every transition is moved up by 0.51 eV, which makes the least direct gap 2.70 eV, as in HSE06. That is also its band gap.", "The transition across r²SCAN's least direct gap, at Γ, is forbidden or nearly so: its Kane energy 2|p|²/m is under 0.01 eV. The first transition at that point whose mean Kane energy is 1 eV or more lies 0.96 eV higher.", "Direct absorption that is under 1 per μm, but can still matter in a thick piece, begins at the least direct gap of 2.70 eV.", "Some polarisation reaches 1 per μm at 3.29 eV, and at 3.60 eV all of them do, a spread of 0.31 eV. By axis, it is first reached at 3.50 eV along a, 3.60 eV along b and 3.29 eV along c.", "Up to 10 eV, the mean ε₂, smoothed, has peaks of 7.8 at 4.8 eV and 8.0 at 7.1 eV.", "The mean index rises by 0.0967 from 656 to 486 nm, for an Abbe number of 15.0, which doesn't count, since the crystal absorbs at or near those wavelengths.", "Sunlight (AM1.5G) offers 4.0 mA/cm² above the band gap of 2.70 eV, of which a film 500 nm thick on a mirror, with no reflection at its front, absorbs 0.8. With only the radiative loss of a perfect absorber with that gap, a film's efficiency would be 1.8%."], "on_the_method": {"known_error": "We have no test with 4f electrons held in the core, and in our tests on 54 other crystals with direct gaps over 1.2 eV, it missed the refractive index measured below the gap by 3% on average."}}, "run_times": {"this_property": ["Our DFT code, HSE06 single point with band energies (28 atoms, 12 k-points, bands at 2 k-points): 2.6 min on 32 vCPUs (AMD EPYC).", "Our DFT code, r²SCAN single point with independent-particle optics (28 atoms, 24 k-points, 184 empty bands): 6.2 min on 16 vCPUs (AMD EPYC).", "Our DFT code, r²SCAN single point with independent-particle optics (28 atoms, 24 k-points, 1 k-point for the optics, 108 empty bands): 50 s on 4 vCPUs (AMD EPYC).", "Together these used 3.1 vCPU-hours."]}}